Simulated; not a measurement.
{"formula": "Ba2AuGa3Al4", "space_group": "P-4m2", "property": "optical response and colour of a metal", "method": {"name": "r²SCAN", "program": "dft", "known_error": "In our tests on 21 metals, its reflectance near 633 nm missed the measured one by 4 percentage points in the median, but by 19 to 28 in copper, TiN and AuAl₂, and in an earlier test by 38 in VN."}, "notes": ["The spectrum is that of independent particles, without local fields or spin–orbit coupling. The free electrons' damping isn't calculated, but taken as 0.1 eV. The transitions between bands are smeared by 0.1 eV, and their lifetimes, which would smooth peaks and dips, are left out.", "A reflectance is a flat surface's at normal incidence, and the colour is that of its mirror reflection in daylight. They and ε are means over polarisations. The film is free-standing and has that mean ε, and the sunlight is AM1.5G. The sphere is far smaller than the wavelength, and a value for a range is a mean over photon energy.", "The lowest plasmon is taken as the first energy at which ε₁ rises through zero with an ε₂ under 2, or under 5 if that zero is sharp. The strongest peak of energy loss can lie far higher. Over 8 eV ε₁ often grazes zero, so the plasmon can be many eV wide, and another zero could have counted. Its energy hasn't been tested against measurement."], "structure": {"cell": {"a": 4.532, "c": 11.036}, "sites": [["Ba", "2g", 0, 0.5, 0.2497], ["Au", "1a", 0, 0, 0], ["Ga", "1b", 0.5, 0.5, 0], ["Ga", "2g", 0, 0.5, 0.6325], ["Al", "1c", 0.5, 0.5, 0.5], ["Al", "1d", 0, 0, 0.5], ["Al", "2g", 0, 0.5, 0.878]], "relaxed_in": "r²SCAN", "starting_structure": "a calculated one from the Alexandria database"}, "values": {"unscreened_plasma_energy_of_free_electrons_eV": 4.0, "least_unscreened_plasma_energy_over_polarisations_eV": 2.38, "polarisation_of_plasmon_and_onset": "across c", "lowest_plasmon_eV": 11.92, "interband_onset_eV": null, "reflectance_percent": {"450 nm": 58, "550 nm": 58, "633 nm": 57, "650 nm": 56}, "permittivity_at_633_nm": {"ε1": 2.0, "ε2": 27}, "interband_ε2": {"0.5 eV": 62, "0.75 eV": 34, "1 eV": 21, "1.25 eV": 19, "1.5 eV": 21, "2 eV": 26, "3 eV": 18, "5 eV": 5.4}, "colour_CIELAB": {"L*": 81, "a*": 0, "b*": 0, "C*": 0}, "sunlight_absorbed_by_an_opaque_piece_percent": 41, "daylight_through_a_10_nm_film_percent": 18, "width_of_hyperbolic_range_eV": 0.0, "absorption_of_a_small_sphere_in_water_um2_per_um3": {"400 to 700 nm": 12, "700 to 1350 nm": 5.9}, "mean_interband_ε2_from_800_to_2500_nm": 29}, "ground_state": {"method": "r²SCAN", "program": "dft", "energy_above_hull_meV_per_atom": 31, "magnetic_order": "none"}, "notes_on_the_results": {"notes": ["The free electrons' plasma energy is 4.00 eV (4.6 across c and 2.4 along c). The plasmon is given for light polarised across c, where the crystal conducts best. That polarisation's ε₁ first rises through zero at 1.27 eV, but with an ε₂ of 16 that is too damped to count as a plasmon. The lowest zero that is sharp, or has little loss, is the plasmon at 11.92 eV.", "Up to 8 eV, the mean ε₂ of the transitions between bands has a local peak of 27 at 2.0 eV. For light polarised across c, the ε₂ of the transitions between bands is already over 1 at 0.3 eV, the lowest energy that is looked at, so no onset is given. A clear window, in which it stays under 1 just above the plasmon, is looked for only where the plasmon lies under 5 eV.", "At 633 nm, depending on the polarisation, it reflects 59% across c and 54% along c, a contrast of 5 points.", "The absorption of a small sphere of it in water has no strong, clear peak between 0.5 and 5 eV, but rises to 98 μm² per μm³ by 5 eV. The sphere's plasmon needs ε₁ near −3.5 and a small ε₂.", "From 2.02 eV to 2.45 eV, ε₁ is negative for one polarisation and positive for another, and that is the widest of several such stretches. But to count as hyperbolic it has to be larger in size than ε₂ in both, and no such range is 0.05 eV wide. Within that stretch it comes nearest at 2.11 eV, where ε is −1.6 + 27i across c and 1.3 + 21i along c."]}, "run_times": {"this_property": ["r²SCAN single point with independent-particle optics (10 atoms, 256 k-points, 128-point k-mesh for the optics, 120 bands, k·p interpolation between the k-points): 84 s on 4 vCPUs (AMD EPYC)."]}}